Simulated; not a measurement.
{"formula": "Sr3Rh7Sn2", "space_group": "R-3m", "property": "optical response and colour of a metal", "method": {"name": "r²SCAN", "program": "dft", "known_error": "In our tests on 21 metals, its reflectance near 633 nm missed the measured one by 4 percentage points in the median, but by 19 to 28 in copper, TiN and AuAl₂, and in an earlier test by 38 in VN."}, "notes": ["The spectrum is that of independent particles, without local fields or spin–orbit coupling. The free electrons' damping isn't calculated, but taken as 0.1 eV. The transitions between bands are smeared by 0.1 eV, and their lifetimes, which would smooth peaks and dips, are left out.", "A reflectance is a flat surface's at normal incidence, and the colour is that of its mirror reflection in daylight. They and ε are means over polarisations. The film is free-standing and has that mean ε, and the sunlight is AM1.5G. The sphere is far smaller than the wavelength, and a value for a range is a mean over photon energy.", "The lowest plasmon is taken as the first energy at which ε₁ rises through zero with an ε₂ under 2, or under 5 if that zero is sharp. The strongest peak of energy loss can lie far higher. Over 8 eV ε₁ often grazes zero, so the plasmon can be many eV wide, and another zero could have counted. Its energy hasn't been tested against measurement."], "structure": {"cell": {"a": 5.703, "c": 25.022}, "sites": [["Sr", "3a", 0, 0, 0], ["Sr", "6c", 0, 0, 0.1394], ["Rh", "3b", 0, 0, 0.5], ["Rh", "18h", 0.1653, 0.8347, 0.4159], ["Sn", "6c", 0, 0, 0.3332]], "relaxed_in": "r²SCAN", "starting_structure": "a calculated one from the Alexandria database"}, "values": {"unscreened_plasma_energy_of_free_electrons_eV": 2.43, "polarisation_of_plasmon_and_onset": "none, as they are those of the mean ε", "lowest_plasmon_eV": 10.66, "interband_onset_eV": null, "reflectance_percent": {"450 nm": 55, "550 nm": 60, "633 nm": 62, "650 nm": 63}, "permittivity_at_633_nm": {"ε1": -8.4, "ε2": 20}, "interband_ε2": {"0.5 eV": 76, "0.75 eV": 56, "1 eV": 48, "1.25 eV": 47, "1.5 eV": 32, "2 eV": 19, "3 eV": 9.4, "5 eV": 6.3}, "plasmonic_quality_−ε1/ε2_at_633_nm": 0.43, "colour_CIELAB": {"L*": 81, "a*": 1, "b*": 5, "C*": 5}, "sunlight_absorbed_by_an_opaque_piece_percent": 38, "daylight_through_a_10_nm_film_percent": 26, "width_of_hyperbolic_range_eV": 0.0, "absorption_of_a_small_sphere_in_water_um2_per_um3": {"400 to 700 nm": 20, "700 to 1350 nm": 4.1}, "mean_interband_ε2_from_800_to_2500_nm": 51}, "ground_state": {"method": "r²SCAN", "program": "dft", "energy_above_hull_meV_per_atom": 28, "magnetic_order": "none"}, "notes_on_the_results": {"notes": ["The mean ε₁ first rises through zero at 0.35 eV, but with an ε₂ of 103 that is too damped to count as a plasmon. The lowest zero that is sharp, or has little loss, is the plasmon at 10.66 eV.", "The mean ε₂ of the transitions between bands is already over 1 at 0.3 eV, the lowest energy that is looked at, so no onset is given. A clear window, in which it stays under 1 just above the plasmon, is looked for only where the plasmon lies under 5 eV.", "At 633 nm, by axis, ε is −5.6 + 17i across c and −14 + 25i along c. Depending on the polarisation, it reflects 58% across c and 69% along c, a contrast of 11 points.", "The absorption of a small sphere of it in water has no strong, clear peak between 0.5 and 5 eV, but rises to 68 μm² per μm³ by 5 eV. The sphere's plasmon needs ε₁ near −3.5 and a small ε₂.", "From 4.36 eV to 5.12 eV, ε₁ is negative for one polarisation and positive for another, and that is the widest of several such stretches. But to count as hyperbolic it has to be larger in size than ε₂ in both, and no such range is 0.05 eV wide. Within that stretch it comes nearest at 4.60 eV, where ε is 0.74 + 6.2i across c and −2.4 + 6.2i along c."]}, "run_times": {"this_property": ["r²SCAN single point with independent-particle optics (12 atoms, 256 k-points, 208 bands, k·p interpolation between the k-points): 2.9 min on 4 vCPUs (AMD EPYC)."]}}